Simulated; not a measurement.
{"material": "amorphous Ga₀.₉Si₀.₁O₁.₅₅ on Si", "family": "amorphous insulators on silicon, germanium and other cubic channels", "design": {"channel": "Si", "host": "Ga", "guest": "Si", "share": 0.1, "nitrogen": 0}, "what": "one periodic stack of amorphous Ga₀.₉Si₀.₁O₁.₅₅ and Si(001), with two interfaces", "formula": "Ga48O98Si93", "method": "A stack is periodic, with two abrupt interfaces on Si(001), and has no native oxide, interlayer, hydrogen or fixed charge. The insulator has just enough extra anions to take the electrons of the faces' cut bonds. The insulator was melted and quenched between the faces by the learned potential PET-MAD, with every mass set to 25 u, under restraints that keep the channel whole, its back bonds free of anions, the anions apart and the film unpolarised. Then r²SCAN relaxed it for up to about eight steps at one k-point, with the channel's inner planes held, and lined up the two sides by the potentials at their atoms. The insulator's edges are medians over 6 cells of the glass alone, which PET-MAD quenched and r²SCAN relaxed. They are from PBE0 with 1/ε∞ of exact exchange, in one snapshot of PET-MAD's zero-point and 300 K vibrations. The channel's edges are HSE06's at r²SCAN's lattice, with the valence edge raised as spin–orbit coupling raises r²SCAN's. The code is our DFT code, but for the channel's lattice and spin–orbit shift and the glass's ε∞, which are VASP's.", "check_against_measurements": {"summary": "This method failed its check, against internal photoemission from one group on 12 channels and photoemission from seven groups on silicon. Between channels, a change in the insulator's conduction edge over the channel's valence edge was 0.68 eV off (root mean square), where 0.5 was allowed and predicting no change gives 0.70. A change of insulator was 0.69 eV off for electrons, against 0.64, and 0.87 for holes, against 0.92. Without silica, both were about twice as far off as predicting no change. Against internal photoemission, the conduction edges of insulators other than silica lay 0.5 eV too low on silicon, on average, and 0.5 eV too high on germanium. Barriers for holes were 0.7 eV too high on average, and Al₂O₃'s and HfO₂'s on silicon 0.9 to 2.3 eV too high. Nine of the alloy channels weren't compared, SiGe among them. The channel's gap, which the barrier for electrons subtracts, is unchecked, as are the density, the permittivity and the bonds.", "properties": {}}, "caveats": ["The potential feels no long-range field, and it sets where the ions near the interface end up, and so the interface's dipole. Melting eight pairs again in r²SCAN moved their mean barriers by up to 0.7 eV, and the standard errors leave that out.", "A stack has a gap if r²SCAN gives it over 0.3 eV at its one k-point. The others are averaged in, and the mean is unsound if they are the majority.", "By our own rule, a cell is partly crystallised if its cations' strongest Bragg peak is over half a perfect crystal's. Glassy ones have 0.15 to 0.4 of it, and some lie between.", "The hybrid's gaps of these glasses can miss those of real films by about 2 eV either way. Silica's is 9.9 eV against a measured 8.9 (Afanas'ev and Stesmans, 2000)."], "this_stack": {"electron_barrier_ev": null, "hole_barrier_ev": null, "r2scan_gap_at_one_k_point_ev": 0.018}, "mean_of_all_stacks": {"electron_barrier_ev": null, "hole_barrier_ev": null, "percent_with_a_gap": 0.0}, "partly_crystallised": false, "strongest_bragg_peak_of_the_cations": 0.195, "mean_atom_of_the_channel_faces": {"bonds_to_insulator_anions": 2.0, "bonds_to_insulator_cations": 0.0, "bonds_along_the_face": 0.0, "share_with_under_four_bonds": 0.0}, "largest_force_left_ev_angstrom": 0.096, "quench_ps": 14.4, "structure_from_learned_potential": {"lattice_angstrom": [[10.88, 0.0, 0.0], [0.0, 10.88, 0.0], [0.0, 0.0, 32.966]], "sites_fractional": [["Si", 0.9842, 0.9873, 0.4095], ["Si", 0.2718, 0.2716, 0.4112], ["Si", 0.9832, 0.4716, 0.4142], ["Si", 0.2735, 0.7598, 0.4174], ["Si", 0.4696, 0.9783, 0.4159], ["Si", 0.7758, 0.2637, 0.4123], ["Si", 0.4975, 0.4628, 0.414], ["Si", 0.7881, 0.7709, 0.4167], ["Si", 0.1263, 0.3747, 0.3708], ["Si", 0.3726, 0.1201, 0.3717], ["Si", 0.1305, 0.8684, 0.3736], ["Si", 0.3862, 0.6207, 0.3758], ["Si", 0.6321, 0.3656, 0.3697], ["Si", 0.8751, 0.1232, 0.3688], ["Si", 0.6269, 0.8731, 0.3775], ["Si", 0.8805, 0.6225, 0.3737], ["Si", 0.002, 0.25, 0.3294], ["Si", 0.2471, 0.9979, 0.3305], ["Si", 0.0025, 0.7482, 0.3312], ["Si", 0.2535, 0.5041, 0.3317], ["Si", 0.4996, 0.2451, 0.33], ["Si", 0.7443, 0.9972, 0.3312], ["Si", 0.5043, 0.7496, 0.3328], ["Si", 0.7513, 0.5023, 0.3309], ["Si", 0.125, 0.125, 0.2888], ["Si", 0.375, 0.375, 0.2888], ["Si", 0.125, 0.625, 0.2888], ["Si", 0.375, 0.875, 0.2888], ["Si", 0.625, 0.125, 0.2888], ["Si", 0.875, 0.375, 0.2888], ["Si", 0.625, 0.625, 0.2888], ["Si", 0.875, 0.875, 0.2888], ["Si", 0.0, 0.0, 0.2475], ["Si", 0.25, 0.25, 0.2475], ["Si", 0.0, 0.5, 0.2475], ["Si", 0.25, 0.75, 0.2475], ["Si", 0.5, 0.0, 0.2475], ["Si", 0.75, 0.25, 0.2475], ["Si", 0.5, 0.5, 0.2475], ["Si", 0.75, 0.75, 0.2475], ["Si", 0.125, 0.375, 0.2063], ["Si", 0.375, 0.125, 0.2063], ["Si", 0.125, 0.875, 0.2063], ["Si", 0.375, 0.625, 0.2063], ["Si", 0.625, 0.375, 0.2063], ["Si", 0.875, 0.125, 0.2063], ["Si", 0.625, 0.875, 0.2063], ["Si", 0.875, 0.625, 0.2063], ["Si", 0.0, 0.25, 0.165], ["Si", 0.25, 0.0, 0.165], ["Si", 0.0, 0.75, 0.165], ["Si", 0.25, 0.5, 0.165], ["Si", 0.5, 0.25, 0.165], ["Si", 0.75, 0.0, 0.165], ["Si", 0.5, 0.75, 0.165], ["Si", 0.75, 0.5, 0.165], ["Si", 0.125, 0.125, 0.1238], ["Si", 0.375, 0.375, 0.1238], ["Si", 0.125, 0.625, 0.1238], ["Si", 0.375, 0.875, 0.1238], ["Si", 0.625, 0.125, 0.1238], ["Si", 0.875, 0.375, 0.1238], ["Si", 0.625, 0.625, 0.1238], ["Si", 0.875, 0.875, 0.1238], ["Si", 0.0101, 0.9933, 0.0829], ["Si", 0.2495, 0.2505, 0.0833], ["Si", 0.996, 0.5037, 0.0807], ["Si", 0.2477, 0.7513, 0.0794], ["Si", 0.4985, 0.0028, 0.0816], ["Si", 0.7489, 0.2536, 0.0819], ["Si", 0.4954, 0.5046, 0.0815], ["Si", 0.7474, 0.7536, 0.0825], ["Si", 0.1234, 0.3727, 0.0419], ["Si", 0.3779, 0.1339, 0.0408], ["Si", 0.1269, 0.875, 0.0347], ["Si", 0.3725, 0.6295, 0.0367], ["Si", 0.6223, 0.381, 0.0407], ["Si", 0.8871, 0.1264, 0.0464], ["Si", 0.6249, 0.8803, 0.0403], ["Si", 0.8712, 0.6342, 0.0394], ["Si", 0.022, 0.2235, 0.0004], ["Si", 0.2416, 0.0299, 0.9975], ["Si", 0.9648, 0.7787, 0.9933], ["Si", 0.261, 0.4757, 0.9993], ["Si", 0.4805, 0.2798, 0.9974], ["Si", 0.7761, 0.9979, 0.0055], ["Si", 0.5199, 0.7418, 0.996], ["Si", 0.722, 0.5297, 0.0002], ["O", 0.7157, 0.0157, 0.7594], ["O", 0.0732, 0.6869, 0.6809], ["Ga", 0.8206, 0.8841, 0.7804], ["O", 0.7403, 0.109, 0.9763], ["Ga", 0.1257, 0.6519, 0.6278], ["O", 0.1746, 0.8016, 0.6057], ["O", 0.2486, 0.2922, 0.5934], ["Ga", 0.1408, 0.1673, 0.5824], ["O", 0.8157, 0.7694, 0.6637], ["O", 0.4066, 0.3278, 0.668], ["O", 0.5057, 0.646, 0.761], ["O", 0.3701, 0.7246, 0.5622], ["Ga", 0.7303, 0.9561, 0.8842], ["O", 0.9602, 0.6254, 0.6147], ["O", 0.2024, 0.0172, 0.5984], ["O", 0.2934, 0.8517, 0.7001], ["O", 0.7945, 0.2476, 0.6855], ["O", 0.7942, 0.1516, 0.5975], ["Ga", 0.1466, 0.5864, 0.4893], ["O", 0.7817, 0.6179, 0.8795], ["Ga", 0.2079, 0.7087, 0.7159], ["Si", 0.6042, 0.0453, 0.7948], ["O", 0.2111, 0.5383, 0.601], ["O", 0.9939, 0.403, 0.5756], ["O", 0.7236, 0.3084, 0.8942], ["O", 0.6864, 0.9264, 0.5996], ["Ga", 0.681, 0.2746, 0.5884], ["Ga", 0.9161, 0.8892, 0.6868], ["O", 0.6942, 0.0592, 0.8352], ["Si", 0.0945, 0.926, 0.6149], ["O", 0.3144, 0.0067, 0.9557], ["Ga", 0.9388, 0.5535, 0.5623], ["O", 0.8513, 0.8486, 0.5266], ["O", 0.1819, 0.5053, 0.9586], ["O", 0.7711, 0.7119, 0.4618], ["O", 0.0681, 0.9451, 0.6631], ["O", 0.3756, 0.9422, 0.8759], ["Ga", 0.3084, 0.3255, 0.7932], ["O", 0.186, 0.4226, 0.8128], ["Ga", 0.6728, 0.1775, 0.9316], ["Ga", 0.7939, 0.4579, 0.9061], ["O", 0.0719, 0.7369, 0.861], ["O", 0.9692, 0.9248, 0.5887], ["O", 0.3719, 0.8696, 0.4282], ["Ga", 0.5751, 0.5204, 0.6245], ["O", 0.5482, 0.8003, 0.6826], ["Ga", 0.9471, 0.6765, 0.899], ["O", 0.5992, 0.0231, 0.9139], ["O", 0.0565, 0.6579, 0.5331], ["Ga", 0.2604, 0.3001, 0.5045], ["O", 0.0305, 0.071, 0.4463], ["O", 0.9313, 0.848, 0.7396], ["O", 0.3357, 0.0847, 0.685], ["Ga", 0.282, 0.4171, 0.6944], ["Ga", 0.5346, 0.6928, 0.5515], ["O", 0.419, 0.9973, 0.5478], ["Ga", 0.4654, 0.8432, 0.8411], ["O", 0.2222, 0.2353, 0.4556], ["O", 0.0364, 0.5104, 0.4578], ["O", 0.135, 0.425, 0.6697], ["Ga", 0.4918, 0.6506, 0.7066], ["Ga", 0.7167, 0.1086, 0.7078], ["O", 0.1261, 0.1224, 0.9863], ["O", 0.6211, 0.6338, 0.9861], ["O", 0.4323, 0.2651, 0.5127], ["Ga", 0.0171, 0.8218, 0.536], ["O", 0.2244, 0.7008, 0.4592], ["O", 0.7762, 0.4684, 0.96], ["O", 0.5927, 0.5953, 0.8339], ["O", 0.8371, 0.5057, 0.6989], ["O", 0.7227, 0.2091, 0.4544], ["O", 0.3742, 0.6871, 0.827], ["Ga", 0.7885, 0.2183, 0.8481], ["O", 0.9638, 0.4981, 0.9013], ["Si", 0.6975, 0.6952, 0.8464], ["Ga", 0.0753, 0.4089, 0.9319], ["O", 0.1423, 0.1922, 0.5278], ["Ga", 0.6634, 0.7993, 0.6381], ["Ga", 0.4489, 0.2114, 0.7081], ["Ga", 0.8131, 0.9962, 0.5649], ["Ga", 0.5472, 0.0233, 0.5869], ["Ga", 0.9965, 0.1663, 0.9025], ["O", 0.4564, 0.4318, 0.8003], ["O", 0.6858, 0.3272, 0.5338], ["O", 0.5069, 0.0497, 0.4566], ["Ga", 0.0516, 0.0725, 0.4997], ["O", 0.3251, 0.3063, 0.7383], ["O", 0.5313, 0.2389, 0.9539], ["O", 0.627, 0.7836, 0.5198], ["O", 0.8648, 0.8467, 0.8867], ["O", 0.5239, 0.1671, 0.7851], ["O", 0.8013, 0.6099, 0.5357], ["O", 0.5563, 0.0766, 0.6949], ["Ga", 0.201, 0.0007, 0.7005], ["O", 0.618, 0.8102, 0.8674], ["O", 0.7383, 0.3216, 0.808], ["O", 0.6447, 0.079, 0.5342], ["O", 0.8927, 0.0991, 0.524], ["O", 0.4875, 0.5422, 0.531], ["O", 0.6096, 0.673, 0.6034], ["O", 0.1498, 0.7381, 0.768], ["Ga", 0.4878, 0.0959, 0.5076], ["Ga", 0.5971, 0.3234, 0.7817], ["O", 0.8863, 0.8823, 0.4251], ["Ga", 0.1115, 0.3902, 0.616], ["O", 0.2002, 0.907, 0.8185], ["O", 0.9608, 0.2368, 0.8493], ["O", 0.9958, 0.7174, 0.9502], ["Ga", 0.0791, 0.9072, 0.7732], ["O", 0.8655, 0.8912, 0.9853], ["O", 0.4428, 0.9261, 0.6211], ["Ga", 0.403, 0.2952, 0.6141], ["Ga", 0.7565, 0.1866, 0.5068], ["Si", 0.4769, 0.5848, 0.8036], ["O", 0.5156, 0.9272, 0.7969], ["O", 0.9525, 0.9452, 0.8104], ["O", 0.1114, 0.0394, 0.7428], ["Ga", 0.3344, 0.5428, 0.5619], ["O", 0.8305, 0.1013, 0.8969], ["O", 0.1239, 0.9318, 0.5188], ["O", 0.6934, 0.3984, 0.6261], ["O", 0.7653, 0.7501, 0.8072], ["O", 0.8321, 0.028, 0.675], ["O", 0.8774, 0.3688, 0.4239], ["O", 0.5318, 0.1913, 0.6012], ["O", 0.5994, 0.3147, 0.7254], ["O", 0.2499, 0.1896, 0.8276], ["O", 0.3788, 0.3733, 0.4211], ["O", 0.4782, 0.804, 0.9539], ["O", 0.0964, 0.0288, 0.8849], ["Ga", 0.3266, 0.8837, 0.5799], ["Ga", 0.1158, 0.3043, 0.8432], ["O", 0.4437, 0.4533, 0.5984], ["O", 0.3246, 0.5878, 0.7034], ["O", 0.1358, 0.2857, 0.8988], ["Ga", 0.2015, 0.7324, 0.8224], ["Ga", 0.4494, 0.9517, 0.9294], ["Ga", 0.2435, 0.0367, 0.8529], ["Ga", 0.71, 0.4025, 0.6881], ["Ga", 0.886, 0.1703, 0.6447], ["Ga", 0.5484, 0.4021, 0.5068], ["O", 0.3705, 0.3788, 0.9879], ["O", 0.5696, 0.4689, 0.4568], ["O", 0.9762, 0.2736, 0.9546], ["O", 0.2459, 0.4692, 0.5167], ["Ga", 0.4416, 0.9423, 0.6781], ["O", 0.5836, 0.5374, 0.6796], ["Si", 0.7633, 0.7326, 0.5106], ["Ga", 0.9037, 0.6194, 0.6687], ["Ga", 0.006, 0.9021, 0.8616], ["O", 0.0404, 0.2046, 0.6262]]}, "structure_after_r2scan": {"lattice_angstrom": [[10.88, 0.0, 0.0], [0.0, 10.88, 0.0], [0.0, 0.0, 32.966]], "sites_fractional": [["Si", 0.9804, 0.9853, 0.4092], ["Si", 0.2686, 0.27, 0.4106], ["Si", 0.9798, 0.4699, 0.4137], ["Si", 0.2703, 0.7601, 0.4171], ["Si", 0.4669, 0.9767, 0.4153], ["Si", 0.7726, 0.2631, 0.4115], ["Si", 0.4919, 0.4625, 0.4137], ["Si", 0.7851, 0.7704, 0.4158], ["Si", 0.1241, 0.3741, 0.3707], ["Si", 0.371, 0.1192, 0.3715], ["Si", 0.1282, 0.8683, 0.3737], ["Si", 0.3831, 0.6206, 0.3758], ["Si", 0.6287, 0.3661, 0.3698], ["Si", 0.8726, 0.122, 0.3685], ["Si", 0.6248, 0.8725, 0.3774], ["Si", 0.8782, 0.6218, 0.3735], ["Si", 0.0003, 0.2488, 0.3295], ["Si", 0.2458, 0.9967, 0.3305], ["Si", 0.0012, 0.7475, 0.3312], ["Si", 0.2522, 0.5029, 0.3316], ["Si", 0.4982, 0.2444, 0.3301], ["Si", 0.743, 0.996, 0.3309], ["Si", 0.5024, 0.7488, 0.3327], ["Si", 0.7499, 0.501, 0.3308], ["Si", 0.125, 0.125, 0.2888], ["Si", 0.375, 0.375, 0.2888], ["Si", 0.125, 0.625, 0.2888], ["Si", 0.375, 0.875, 0.2888], ["Si", 0.625, 0.125, 0.2888], ["Si", 0.875, 0.375, 0.2888], ["Si", 0.625, 0.625, 0.2888], ["Si", 0.875, 0.875, 0.2888], ["Si", 0.0, 0.0, 0.2475], ["Si", 0.25, 0.25, 0.2475], ["Si", 0.0, 0.5, 0.2475], ["Si", 0.25, 0.75, 0.2475], ["Si", 0.5, 0.0, 0.2475], ["Si", 0.75, 0.25, 0.2475], ["Si", 0.5, 0.5, 0.2475], ["Si", 0.75, 0.75, 0.2475], ["Si", 0.125, 0.375, 0.2063], ["Si", 0.375, 0.125, 0.2063], ["Si", 0.125, 0.875, 0.2063], ["Si", 0.375, 0.625, 0.2063], ["Si", 0.625, 0.375, 0.2063], ["Si", 0.875, 0.125, 0.2063], ["Si", 0.625, 0.875, 0.2063], ["Si", 0.875, 0.625, 0.2063], ["Si", 0.0, 0.25, 0.165], ["Si", 0.25, 0.0, 0.165], ["Si", 0.0, 0.75, 0.165], ["Si", 0.25, 0.5, 0.165], ["Si", 0.5, 0.25, 0.165], ["Si", 0.75, 0.0, 0.165], ["Si", 0.5, 0.75, 0.165], ["Si", 0.75, 0.5, 0.165], ["Si", 0.125, 0.125, 0.1238], ["Si", 0.375, 0.375, 0.1238], ["Si", 0.125, 0.625, 0.1238], ["Si", 0.375, 0.875, 0.1238], ["Si", 0.625, 0.125, 0.1238], ["Si", 0.875, 0.375, 0.1238], ["Si", 0.625, 0.625, 0.1238], ["Si", 0.875, 0.875, 0.1238], ["Si", 0.0096, 0.994, 0.083], ["Si", 0.2486, 0.2506, 0.0835], ["Si", 0.9954, 0.5039, 0.0811], ["Si", 0.2476, 0.7513, 0.0796], ["Si", 0.4984, 0.0026, 0.0818], ["Si", 0.7482, 0.254, 0.0823], ["Si", 0.4949, 0.5046, 0.0816], ["Si", 0.7474, 0.7537, 0.0824], ["Si", 0.1215, 0.3731, 0.0422], ["Si", 0.3768, 0.1332, 0.0413], ["Si", 0.1263, 0.8743, 0.0347], ["Si", 0.3719, 0.6299, 0.0367], ["Si", 0.6213, 0.3801, 0.0408], ["Si", 0.8853, 0.127, 0.0468], ["Si", 0.6247, 0.8812, 0.0402], ["Si", 0.8712, 0.6332, 0.0392], ["Si", 0.0217, 0.2218, 0.0015], ["Si", 0.2403, 0.0293, 0.9986], ["Si", 0.9649, 0.778, 0.9943], ["Si", 0.2599, 0.4762, 0.0004], ["Si", 0.4765, 0.2803, 0.999], ["Si", 0.7773, 0.9971, 0.0058], ["Si", 0.5207, 0.7412, 0.9969], ["Si", 0.7204, 0.5295, 0.0012], ["O", 0.7077, 0.0101, 0.7599], ["O", 0.0606, 0.6852, 0.6804], ["Ga", 0.8155, 0.8803, 0.7815], ["O", 0.7447, 0.104, 0.9741], ["Ga", 0.1118, 0.6589, 0.6265], ["O", 0.1616, 0.8066, 0.6042], ["O", 0.234, 0.2926, 0.5944], ["Ga", 0.1216, 0.1729, 0.5818], ["O", 0.8023, 0.7642, 0.6645], ["O", 0.3961, 0.3213, 0.669], ["O", 0.5014, 0.641, 0.7617], ["O", 0.3597, 0.7211, 0.5623], ["Ga", 0.7262, 0.955, 0.8856], ["O", 0.9473, 0.6292, 0.6133], ["O", 0.1869, 0.0231, 0.5972], ["O", 0.2789, 0.8473, 0.6988], ["O", 0.7775, 0.2394, 0.6856], ["O", 0.7794, 0.1472, 0.5976], ["Ga", 0.1402, 0.5875, 0.4883], ["O", 0.7792, 0.6135, 0.8798], ["Ga", 0.1965, 0.7039, 0.7161], ["Si", 0.598, 0.0404, 0.7958], ["O", 0.1969, 0.5417, 0.6015], ["O", 0.9841, 0.4038, 0.5775], ["O", 0.7212, 0.3045, 0.8954], ["O", 0.6711, 0.9224, 0.5991], ["Ga", 0.6664, 0.2697, 0.5876], ["Ga", 0.9067, 0.8827, 0.6868], ["O", 0.6891, 0.0539, 0.8355], ["Si", 0.0809, 0.9314, 0.6138], ["O", 0.3109, 0.007, 0.9559], ["Ga", 0.9301, 0.5524, 0.5614], ["O", 0.8378, 0.845, 0.5265], ["O", 0.1801, 0.5055, 0.9594], ["O", 0.765, 0.7095, 0.4609], ["O", 0.0562, 0.9448, 0.6625], ["O", 0.3724, 0.94, 0.8768], ["Ga", 0.3046, 0.3215, 0.7947], ["O", 0.1822, 0.4207, 0.813], ["Ga", 0.6652, 0.1776, 0.9332], ["Ga", 0.7925, 0.4544, 0.9075], ["O", 0.0666, 0.7357, 0.8616], ["O", 0.954, 0.9242, 0.5887], ["O", 0.3682, 0.8698, 0.4285], ["Ga", 0.5618, 0.5171, 0.6247], ["O", 0.5342, 0.7962, 0.6816], ["Ga", 0.9439, 0.6731, 0.9004], ["O", 0.5943, 0.0235, 0.9138], ["O", 0.0468, 0.6575, 0.5322], ["Ga", 0.2499, 0.3002, 0.5035], ["O", 0.0235, 0.0713, 0.4462], ["O", 0.9238, 0.8476, 0.7398], ["O", 0.3249, 0.0805, 0.6858], ["Ga", 0.2738, 0.4123, 0.6963], ["Ga", 0.5238, 0.6876, 0.551], ["O", 0.4069, 0.9928, 0.5465], ["Ga", 0.4613, 0.8393, 0.8427], ["O", 0.2172, 0.2323, 0.455], ["O", 0.0315, 0.507, 0.4579], ["O", 0.1274, 0.4193, 0.6714], ["Ga", 0.4828, 0.6464, 0.7076], ["Ga", 0.7067, 0.0975, 0.7082], ["O", 0.1249, 0.1216, 0.9865], ["O", 0.6212, 0.6336, 0.9858], ["O", 0.4213, 0.2625, 0.5124], ["Ga", 0.004, 0.8207, 0.535], ["O", 0.2198, 0.7026, 0.4593], ["O", 0.774, 0.4654, 0.961], ["O", 0.5895, 0.5908, 0.8345], ["O", 0.8301, 0.4934, 0.6952], ["O", 0.7167, 0.2094, 0.4536], ["O", 0.3696, 0.6835, 0.8275], ["Ga", 0.7866, 0.214, 0.8494], ["O", 0.9621, 0.4956, 0.9027], ["Si", 0.6939, 0.6912, 0.8474], ["Ga", 0.0744, 0.407, 0.9336], ["O", 0.1291, 0.1947, 0.5272], ["Ga", 0.6518, 0.7951, 0.6378], ["Ga", 0.4389, 0.2064, 0.7093], ["Ga", 0.7989, 0.9931, 0.5644], ["Ga", 0.5322, 0.02, 0.5864], ["Ga", 0.9953, 0.1659, 0.9035], ["O", 0.4509, 0.4286, 0.8013], ["O", 0.6738, 0.3225, 0.5333], ["O", 0.5048, 0.0484, 0.4562], ["Ga", 0.0406, 0.0728, 0.4995], ["O", 0.3172, 0.301, 0.7397], ["O", 0.5255, 0.2367, 0.9553], ["O", 0.615, 0.7759, 0.5182], ["O", 0.8579, 0.8431, 0.8874], ["O", 0.5183, 0.1623, 0.7852], ["O", 0.7921, 0.6059, 0.5347], ["O", 0.5454, 0.0712, 0.6955], ["Ga", 0.1888, 0.9974, 0.7003], ["O", 0.6136, 0.8059, 0.868], ["O", 0.7332, 0.3117, 0.8082], ["O", 0.6331, 0.0756, 0.5338], ["O", 0.8809, 0.0963, 0.524], ["O", 0.4784, 0.5338, 0.5332], ["O", 0.5983, 0.6689, 0.6032], ["O", 0.1424, 0.7357, 0.7686], ["Ga", 0.4757, 0.0931, 0.5067], ["Ga", 0.5918, 0.3191, 0.7824], ["O", 0.8835, 0.8805, 0.4259], ["Ga", 0.1024, 0.3937, 0.6176], ["O", 0.1976, 0.9047, 0.8189], ["O", 0.9577, 0.2403, 0.8505], ["O", 0.9961, 0.7187, 0.9504], ["Ga", 0.0744, 0.9051, 0.7743], ["O", 0.8661, 0.8904, 0.9855], ["O", 0.4253, 0.9261, 0.6205], ["Ga", 0.389, 0.292, 0.615], ["Ga", 0.7452, 0.183, 0.5058], ["Si", 0.4725, 0.5815, 0.8047], ["O", 0.5088, 0.9229, 0.798], ["O", 0.9477, 0.9405, 0.8114], ["O", 0.1059, 0.0368, 0.7439], ["Ga", 0.3222, 0.5399, 0.5626], ["O", 0.833, 0.096, 0.8948], ["O", 0.1111, 0.9317, 0.5191], ["O", 0.6757, 0.3914, 0.626], ["O", 0.7603, 0.746, 0.8077], ["O", 0.8209, 0.0207, 0.6744], ["O", 0.8744, 0.3671, 0.4236], ["O", 0.5161, 0.1883, 0.6002], ["O", 0.5863, 0.3161, 0.7262], ["O", 0.2463, 0.1875, 0.8287], ["O", 0.374, 0.3725, 0.4219], ["O", 0.4788, 0.8033, 0.9544], ["O", 0.0926, 0.0277, 0.8849], ["Ga", 0.3129, 0.8814, 0.5783], ["Ga", 0.1127, 0.3047, 0.8444], ["O", 0.4243, 0.4534, 0.6015], ["O", 0.3156, 0.5836, 0.705], ["O", 0.1346, 0.2857, 0.8996], ["Ga", 0.196, 0.7304, 0.8232], ["Ga", 0.446, 0.9503, 0.9309], ["Ga", 0.2408, 0.0335, 0.8538], ["Ga", 0.6966, 0.3959, 0.6881], ["Ga", 0.8706, 0.166, 0.6448], ["Ga", 0.5381, 0.3985, 0.5059], ["O", 0.368, 0.3791, 0.988], ["O", 0.5617, 0.4711, 0.4572], ["O", 0.9746, 0.2713, 0.9552], ["O", 0.2355, 0.4685, 0.5171], ["Ga", 0.4286, 0.9383, 0.6776], ["O", 0.5754, 0.5356, 0.6797], ["Si", 0.7524, 0.7281, 0.5094], ["Ga", 0.8919, 0.6146, 0.6675], ["Ga", 0.999, 0.9005, 0.8633], ["O", 0.0237, 0.203, 0.6265]]}, "definitions": "The barrier for holes is the channel's valence edge less the insulator's, and that for electrons is the insulator's conduction edge less the channel's. By our own rule, the glass's valence edge passes over one filled level for every 20 anions, which in oxides usually puts it 0.2 to 0.7 eV under the highest, and with nitrogen can put it further. Its conduction edge passes over up to as many empty levels that are spread over fewer than ten atoms.", "notes_on_the_results": {"why_null": "Most of this design's stacks have no gap, so charge can cross their interfaces and pin the line-up. The mean barriers are left null, as are those of each stack with no gap."}, "run_times": ["r²SCAN and HSE06 on the channel's crystal in our DFT code (8 atoms): 26 s on 16 vCPUs (Intel Xeon).", "melt, quench and vibrations of the glass with PET-MAD, 6 runs (125 atoms): 2,671 to 3,158 s each on 4 vCPUs (AMD EPYC).", "r²SCAN relaxation of the glass in our DFT code, 6 runs (125 atoms): 157 to 601 s each on 16 vCPUs (AMD EPYC, Intel Xeon).", "levels of the glass in our DFT code, once with HSE06 and twice with dielectric-dependent PBE0, 6 runs (125 atoms): 372 to 672 s each on 16 vCPUs (AMD EPYC).", "melt and quench of the insulator on the channel with PET-MAD, 10 runs (239 atoms): 637 to 1,332 s each on 16 vCPUs (AMD EPYC, Intel Xeon).", "r²SCAN relaxation of the stack in our DFT code, 10 runs (239 atoms): 122 to 452 s each on 16 vCPUs (AMD EPYC, Intel Xeon)."]}